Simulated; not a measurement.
{"formula": "Hf2(CN2)N2", "space_group": "P-3m1", "property": "vacancy", "of": {"defect": "Hf vacancy", "charge": 0}, "method": {"name": "r²SCAN supercell, relaxed in a fixed cell", "program": "dft", "known_error": "In 25 pure metals the vacancy's energy was 0.3 eV from the measured one on average and up to 1.1 eV off, and five vacancies other than O's in compounds with a gap were 0.2 to 1.1 eV too low; no alloy or metallic compound was checked, and of magnetic compounds only two oxides, whose O vacancies were 0.3 and 0.9 eV too high."}, "notes": ["It is in a supercell of 63 atoms that repeats every 10.1 Å.", "In the compound the chemical potential of Hf is at most its element's, and wherever it is lower, the vacancy costs less by as much.", "Only the neutral defect was calculated, though in a crystal with a gap a charged one may cost less.", "The values leave out spin–orbit coupling.", "The remaining notes are on the crystal's structure and ground state.", "The gap in r²SCAN is typically 20 to 30% too narrow, by our tests."], "caution": "Some of these results are doubtful; see the notes after them.", "structure": {"cell": {"a": 3.515, "c": 8.04}, "sites": [["Hf", "2d", "1/3", "2/3", 0.3358], ["C", "1a", 0, 0, 0], ["N", "2c", 0, 0, 0.1524], ["N", "2d", "1/3", "2/3", 0.6057]], "relaxed_in": "r²SCAN", "starting_structure": "a calculated one, made by putting other elements into a structure from the Materials Project or the Crystallography Open Database and relaxing it with the learned potential PET-OMat"}, "values": {"formation_energy_with_its_atom_put_in_its_element_eV": 10.26, "element_as": "hcp Hf (space group P6_3/mmc)", "change_of_net_moment_muB": 0.0}, "ground_state": {"method": "r²SCAN", "program": "dft", "energy_above_hull_meV_per_atom": 0, "magnetic_order": "none"}, "notes_on_the_results": {"notes": ["With no atom moved, it would take 14.29 eV in a run without spin, and perhaps far less with spin.", "Relaxing moves the nearest atoms: 4 N by between 0.75 Å inwards and 0.53 Å outwards. That counts only the distance from the site, and the whole move is up to 1.98 Å. The distances that shorten by 0.4 Å or more, to under 3.6 Å, are 1 N–N from 3.51 to 1.21 Å, 1 Hf–N from 4.09 to 2.30 Å, 1 Hf–N from 4.13 to 3.25 Å, 1 Hf–N from 5.39 to 3.43 Å, 1 Hf–N from 4.09 to 3.56 Å, 1 C–C from 3.51 to 3.07 Å and 20 more, which may include new bonds. Further out, 1 C and 3 N move by 0.6 to 0.7 Å.", "The crystal's gap in r²SCAN is 2.80 eV, and the vacancy leaves 2.0 electrons in it, about 1.3 eV above the valence band, and 2.0 empty states in it, about 2.3 eV above the valence band.", "A learned potential (PET-OMat) gave DFT its first guess. It also pushed the atoms around this vacancy to look for other minima, and the lowest that it reached in that way led DFT to the form that counts. Such a search can miss a still lower one. Nine further starting structures for DFT had a new bond or two between the vacancy's anions, or one anion moved into the empty site. Those gave no clearly lower form. Also relaxed: the same site from a starting structure with bonded anions, 0.06 eV higher (its largest move is N's 1.19 Å, its shortest new contact is N–N at 1.25 Å and its highest filled level lies about 1.1 eV above the valence band); the same site from a starting structure with bonded anions, 0.29 eV higher (its largest move is N's 0.83 Å and its shortest new contact is N–N at 1.27 Å); the same site from a starting structure with an anion in the empty site, 0.32 eV higher (its largest move is N's 2.11 Å, its shortest new contact is N–N at 1.42 Å and its highest filled level lies about 1.0 eV above the valence band); the same site from a starting structure with an anion in the empty site, 0.87 eV higher; the same site from a starting structure with an anion in the empty site, 1.36 eV higher; the same site from the undistorted crystal, 2.00 eV higher; the same site from a starting structure with bonded anions, 2.17 eV higher; the same site from a starting structure with bonded anions, 2.20 eV higher; the same site from a starting structure with bonded anions, 2.44 eV higher; the same site from a starting structure with bonded anions, 4.14 eV higher."]}, "run_times": {"this_property": ["The learned potential PET-OMat, relaxations of a supercell with a vacancy (62 atoms, 1 defect position): 1.7 min on 16 vCPUs (AMD EPYC).", "r²SCAN relaxation in a fixed cell, 16 runs (9 k-points): from 27 s (62 atoms, 9 steps) to 2.3 min (62 atoms, spin-polarised, 13 steps) on 16 vCPUs (AMD EPYC), summing to 17 min.", "r²SCAN single point, 27 runs (62 atoms): from 24 s to 63 s (both of those: 9 k-points, spin-polarised) on 16 vCPUs (AMD EPYC), summing to 16 min.", "r²SCAN single point, 3 runs: from 5 s (7 atoms, 243 k-points) to 36 s (62 atoms, 9 k-points) on 4 vCPUs (AMD EPYC), summing to 46 s.", "Together these used 9.2 vCPU-hours.", "Its runs, timed or not, include those on the perfect crystal, but not any shared ones behind its element's energy."]}}